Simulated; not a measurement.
{"formula": "BaAl2Ge2O8", "space_group": "C2/c", "property": "point defect", "of": {"defect": "Ge on Al's site", "site": ["Al", "8f", 0.0769, 0.1308, 0.5255]}, "method": {"name": "r²SCAN supercell at one k-point, searched from several starting structures in PBEsol, relaxed in VASP, given its energies by single points in our DFT code, corrected for its size, and set against HSE06's band edges", "program": "VASP 6.6.1 for the supercells' structures, with our DFT code for their energies, our DFT code for the band edges and the permittivity, and pydefect 0.10.1 for the correction", "known_error": "This sort of defect wasn't checked systematically, but donors' levels deeper than 0.1 eV were 0.4 eV from measured ones on average, and anion vacancies' 0.6 eV; formation energies were 0.5 eV off for Schottky and Frenkel pairs, nearly all in halides, and a like calculation of neutral oxygen vacancies was 0.8 eV off. All those tests but the oxygen vacancies' had VASP's energies for the supercells, and not our DFT code's. The cells weren't relaxed again in our DFT code, which would usually change the energies only slightly. A capture's relaxation and emission peak are more sensitive to that."}, "notes": ["Charges from +1 to −1 were calculated, in a supercell of 104 atoms whose images lie 12.1 Å apart. There, at one mean-value k-point, away from Γ, VASP relaxed eleven defect structures with PBEsol, and then, with r²SCAN, the best at each charge that the defect held. A relaxation stops, often at its first step in the second functional, once it is predicted to gain under 4 meV more in the first or 8 meV in the second, and that gain is counted. One that runs out of steps may have up to 50 meV left. The size correction (after Kumagai and Oba) uses a static permittivity of 6.1 to 9.1 by axis. Of two sites it is on the one that is lowest at a charge of +1, by 0.05 eV in PBEsol. Its other charges were started only there, and on another site its levels may differ.", "The remaining notes are on the crystal's structure and ground state.", "A real form can lie above another if it is made at high pressure or temperature. DFT can also misrank two forms, as r²SCAN puts rutile above anatase, and hcp Co above bcc.", "The gap in r²SCAN is typically 20 to 30% too narrow, by our tests."], "caution": "Some of these results are doubtful; see the notes after them.", "structure": {"cell": {"a": 13.64, "b": 13.405, "c": 8.829, "beta": 100.95}, "sites": [["Ba", "8f", 0.1843, 0.2497, 0.2112], ["Al", "8f", 0.0769, 0.1308, 0.5255], ["Al", "8f", 0.1367, 0.4305, 0.8914], ["Ge", "8f", 0.0769, 0.3677, 0.5228], ["Ge", "8f", 0.1389, 0.0693, 0.8946], ["O", "8f", 0.0518, 0.3742, 0.9916], ["O", "8f", 0.0524, 0.1238, 0.9919], ["O", "8f", 0.1053, 0.2489, 0.4606], ["O", "8f", 0.1226, 0.4408, 0.3889], ["O", "8f", 0.1267, 0.059, 0.3921], ["O", "8f", 0.142, 0.1192, 0.7142], ["O", "8f", 0.1425, 0.3809, 0.7107], ["O", "8f", 0.249, 0.3826, 0.9987]], "relaxed_in": "r²SCAN", "starting_structure": "a measured one from the Crystallography Open Database"}, "values": {"host_band_gap_eV": 5.93, "stable_charges": [1, -1], "transition_levels": [{"charges": "+1/-1", "above_valence_band_eV": 4.72, "below_conduction_band_eV": 1.21}], "formation_energy_with_fermi_level_at_valence_band_top_eV": {"+1": -3.45, "0": 1.5, "-1": 5.99}, "formation_energy_with_fermi_level_in_mid_gap_eV": -0.48, "growth_for_these_energies": {"favours_the_defect": "most", "chemical_potentials_from_elements_at_0_K_eV": {"Ge": 0.0, "Al": -4.16}, "in_equilibrium_with": ["elemental Ge", "solid BaGe₄O₉ from the Materials Project", "solid BaGeO₃ from OQMD"]}, "opposite_growth": {"chemical_potentials_from_elements_at_0_K_eV": {"Ge": -3.52, "Al": -6.64}, "in_equilibrium_with": ["O₂ gas at 1000 K and 1 bar", "solid Ba₇Al₆₄O₁₀₃ from the Materials Project", "solid Ba₃Al₁₀GeO₂₀ (structure by analogy)"], "adds_to_formation_energy_eV": 1.04}, "capture_of_a_carrier": {"charge_before": -1, "captures": "hole", "zero_phonon_line_eV": 4.49, "relaxation_energy_eV": 1.88, "mean_phonon_energy_meV": 46, "huang_rhys_factor": 40.5, "classical_barrier_to_nonradiative_capture_eV": 0.91, "emission_peak_if_radiative_eV": 2.61, "emission_width_at_300_K_eV": 0.82}}, "ground_state": {"method": "r²SCAN", "program": "our DFT code", "energy_above_hull_meV_per_atom": 8, "magnetic_order": "none"}, "notes_on_the_results": {"notes": ["Aligned by the mean electrostatic potential, HSE06's valence-band top lies 0.84 eV below r²SCAN's, and its conduction-band bottom 0.32 eV above r²SCAN's, whose gap is 4.77 eV with the supercell's settings. Unless it is said below, a deep level stays put while those edges move, so its depth changes by that edge's shift.", "The formation energies and levels are from single points in our DFT code with r²SCAN, at the same k-point, on the structures that VASP relaxed: the perfect cell's and the defect's at charges of +1, 0 and −1. The elements' energies are our DFT code's too, as the chemical potentials are. The structures, the spins, the orbitals that decide which states count and the relaxation that follows a capture are VASP's. So are r²SCAN's own gap and band edges above, and the energy by which the perfect crystal traps a carrier, which therefore compares only roughly with the energies here.", "The level (+1/−1) takes more than one electron at once (negative U), and there the charge 0 lies 0.23 eV higher.", "At a charge of +1, it has 4 O at 1.77 Å, where Al had 4 O at 1.75 Å. At a charge of −1, it has 3 O at 1.91 Å, where Al had 4 O at 1.75 Å (of which 1 O is now 2.65 Å away), and lies 0.4 Å off the site, and 2 O atoms have moved 0.8 to 1.0 Å off their sites.", "At a charge of −1 the defect can capture a hole from the valence-band top, which frees 4.49 eV. The atoms then move, by 7.1 amu^½ Å in mass-weighted distance, and give 1.88 eV to phonons, so the emission peaks at 2.61 eV. Of that relaxation, 0.39 eV is the correction for the cell's size, mostly for the ions' polarisation beyond it. The motion and its forces are only those within the cell. By the forces that set off that motion, the phonons' mean energy is 46 meV, and so the Huang–Rhys factor is 40. That makes the band 0.70 eV wide at half its height in the cold, and 0.82 eV at 300 K. The two states' parabolas cross 0.91 eV up, which is the classical barrier to capture without light. Any error in HSE06's gap passes into these energies. This capture is at the level (0/−1), 4.49 eV above the valence-band top and 1.43 eV below the conduction-band bottom. That isn't among the levels above, since the state at a charge of 0 misses being stable by 0.23 eV where it comes nearest. In that state, with one unpaired electron and 90% of the atoms' spin on one Ge and three O, it has 4 O at 1.84 to 1.93 Å, where Al had 4 O at 1.75 Å. Stiff modes rule the phonons' mean energy, so the Huang–Rhys factor is a lower bound. The hole is taken from its band's edge, though by this method it first traps itself in this crystal, by 0.93 eV, which would lower the zero-phonon line by as much. In our tests in GaN, this method's emission peaks were 0.15 to 0.9 eV too low.", "O₂ is taken as no richer than at 1000 K and 1 bar, and all else is at 0 K. With the Fermi level less than 3.45 eV above the valence-band top its energy is below zero, so it would form until it had pushed the Fermi level back.", "Only the nearest neighbours are listed, so longer bonds may be left out. HSE06 often makes so wide a gap too narrow, by a few tenths of an eV or, in the widest, by over 2 eV, so levels may lie further from one edge or both than is given, and one just inside the true gap may be missed. The edges' error also passes into the formation energies of charged states, and of those with a shallow or localised carrier.", "The remaining notes are on the crystal's structure and ground state.", "The crystal lies 8 meV per atom above another structure of this formula, one built by analogy with a form of BaAl₂Si₂O₈, in space group P2_1/c."]}, "run_times": {"this_property": ["Our DFT code, r²SCAN single point (52 atoms, 12 k-points): 11 s on 16 vCPUs (AMD EPYC).", "Our DFT code, r²SCAN single point, 4 runs (104 atoms, 1 k-point): from 28 s to 99 s (spin-polarised) on 4 vCPUs (Intel Xeon), summing to 4.4 min.", "Our DFT code, HSE06 single point (52 atoms, 8 k-points): 2.9 min on 32 vCPUs (AMD EPYC).", "Our DFT code, r²SCAN single point with band energies (52 atoms, 30 k-points, bands at 4 k-points): 19 s on 16 vCPUs (AMD EPYC).", "Our DFT code, r²SCAN DFPT Γ-point phonons, permittivity and Born charges with their ground state (52 atoms, 12 k-points, further k-points of its own for the field's response): 3.9 min on 16 vCPUs (AMD EPYC).", "pydefect, finite-size charge corrections, 11 runs: 2 s each on 4 vCPUs, summing to 22 s.", "Its runs, timed or not, include those on the perfect crystal, and any on an element, but not those behind its hull of competing phases."]}}